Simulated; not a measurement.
{"formula": "NaBr", "space_group": "Fm-3m", "property": "sound speeds, the Debye temperature, and rough estimates of the thermal conductivity", "method": {"name": "Christoffel's equation for sound, starting from the crystal as relaxed in BLYP", "program": "dft", "run_in": "BLYP", "by_quantity": ["Debye temperature, longitudinal speed of sound, transverse speed of sound: BLYP, from the elastic constants"], "in_general": "The elastic constants, from strained cells in the ground state's own method, give the speeds and the Debye temperature. Cahill's model gives the conductivity of a glass, and Slack's formula a rough one for the crystal, with no scattering calculated and the anharmonicity guessed from Poisson's ratio. In our test on 51 measured crystals, with r²SCAN's elastic constants, Slack's was typically off by a factor of 2.6, either way. The ground state's own program gives the stresses. Our own scripts fit the elastic constants to them, and apply the published formulas."}, "values": {"longitudinal_sound_speed_of_a_polycrystal_in_km/s": 3.24, "shear_sound_speed_of_a_polycrystal_in_km/s": 1.86, "Debye_mean_of_the_sound_speeds_in_km/s": 2.07, "highest_sound_speed_in_any_direction_in_km/s": 3.28, "lowest_sound_speed_in_any_direction_in_km/s": 1.83, "acoustic_impedance_of_a_polycrystal_in_MRayl": 9.6, "Debye_temperature_from_the_elastic_constants_in_K": 201, "least_lattice_thermal_conductivity_at_300_K_by_Cahill's_model_in_W/(m_K)": 0.4, "lattice_thermal_conductivity_at_300_K_by_Slack's_formula_in_W/(m_K)": 3.7}, "structure": {"cell": {"a": 6.125}, "sites": [["Na", "4a", 0, 0, 0], ["Br", "4b", 0.5, 0.5, 0.5]], "relaxed_in": "BLYP", "starting_structure": "a measured one from the Crystallography Open Database"}, "notes_on_the_results": {"notes": ["Sound, from the elastic constants by the DFT code's BLYP: in a polycrystal 3.24 km/s lengthwise and 1.86 in shear, from a bulk modulus of 17.5 GPa, a shear modulus of 10.3 GPa and a density of 2.97 g/cm³. Its acoustic impedance is 9.6 MRayl.", "The three waves' speeds in km/s are 3.28, 1.83 and 1.83 along a. Over all directions they range from 1.83 to 3.28.", "Debye temperature: 201 K, from a mean speed of 2.07 km/s, which is over the single crystal's directions and weights the slowest waves most.", "Cahill's model gives 0.40 W/(m K) at 300 K for the conductivity that its lattice would have as a glass, which is roughly the least that it could have.", "Slack's formula gives 3.7 W/(m K) at 300 K, for 2 atoms in the primitive cell and a Grüneisen parameter of 1.52, which is only guessed from Poisson's ratio, 0.25. No scattering of phonons was calculated."]}, "run_times": {"this_calculation": ["BLYP relaxation in a fixed cell for the elastic constants, 2 runs (2 atoms, 7×7×7 k-mesh, 1 step): 1 s each on 4 vCPUs (Intel Xeon)."]}}